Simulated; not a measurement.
{"formula": "Ta3S2", "space_group": "Aem2", "property": "electric field gradients and quadrupole couplings", "method": {"name": "r²SCAN", "program": "dft", "known_error": "In our tests on 74 crystals, 83 quadrupole couplings of various elements lay typically 10% from the measured ones, and within 25% four times in five, though small ones can be far off."}, "notes": ["The gradients are for atoms at rest. Vzz is the tensor's principal value of largest size. A coupling is the size of eQVzz/h, for the isotope's tabulated quadrupole moment Q (Stone, IAEA, INDC(NDS)-0833, 2021). A site's number counts its element's sites in the structure's order.", "Spin–orbit coupling is left out, which can move the gradients at and beside Ta. In our tests it moved some heavy elements' by next to nothing, and Bi's in Bi₂Se₃ by over half."], "caution": "Some of these results are doubtful; see the notes after them.", "values": {"sites": {"Ta1": {"Vzz_1e21_V_per_m2": -9.71, "asymmetry": 0.05, "isotope": "181Ta", "quadrupole_coupling_size_MHz": 745, "highest_NQR_line_MHz": 160}, "Ta2": {"Vzz_1e21_V_per_m2": 20.5, "asymmetry": 0.01, "isotope": "181Ta", "quadrupole_coupling_size_MHz": 1574, "highest_NQR_line_MHz": 337}, "Ta3": {"Vzz_1e21_V_per_m2": 13.1, "asymmetry": 0.24, "isotope": "181Ta", "quadrupole_coupling_size_MHz": 1006, "highest_NQR_line_MHz": 214}, "Ta4": {"Vzz_1e21_V_per_m2": 15.2, "asymmetry": 0.75, "isotope": "181Ta", "quadrupole_coupling_size_MHz": 1168, "highest_NQR_line_MHz": 235}, "S1": {"Vzz_1e21_V_per_m2": -2.45, "asymmetry": 0.35, "Vzz_axis": "at 57° to its shortest bond (to Ta)", "isotope": "33S", "quadrupole_coupling_size_MHz": 4.11, "highest_NQR_line_MHz": 2.1}, "S2": {"Vzz_1e21_V_per_m2": 1.36, "asymmetry": 0.73, "Vzz_axis": "towards a neighbouring Ta", "isotope": "33S", "quadrupole_coupling_size_MHz": 2.28, "highest_NQR_line_MHz": 1.24}}}, "structure": {"cell": {"a": 7.498, "b": 17.325, "c": 5.645}, "sites": [["Ta", "4c", 0.0055, 0.25, 0], ["Ta", "4c", 0.3423, 0.25, 0.2668], ["Ta", "8d", 0.1045, 0.1082, 0.2519], ["Ta", "8d", 0.2802, 0.1669, 0.7446], ["S", "8d", 0.1717, 0.0412, 0.8774], ["S", "8d", 0.4154, 0.1172, 0.375]], "relaxed_in": "r²SCAN", "starting_structure": "a measured one from the Crystallography Open Database"}, "ground_state": {"method": "r²SCAN", "program": "dft", "energy_above_hull_meV_per_atom": 0, "magnetic_order": "none"}, "notes_on_the_results": {"notes": ["By Löwdin's projections, S1's p orbital along the axis of Vzz holds 1.54 electrons, and the two across it 1.49 each on average; S2's p orbital along the axis of Vzz holds 1.48 electrons, and the two across it 1.50 each on average. These counts move charge from anions to cations, so they compare only between sites with like neighbours, and to about 0.03 electron. So small an imbalance says little about the gradient.", "At Ta1, Ta2, Ta3 and Ta4, a coarser mesh of k-points may change the gradient by up to a quarter, or by 0.04 × 10²¹ V/m² where it is small.", "The remaining notes are on the crystal's structure and ground state.", "The ground state's bands, in r²SCAN, touch or overlap only slightly, and that functional can close a real gap."]}, "run_times": {"this_property": ["r²SCAN single point with electric field gradients, 2 runs (20 atoms): 14 s (240 k-points) and 39 s (540 k-points) on 16 vCPUs (AMD EPYC).", "r²SCAN single point (20 atoms, 240 k-points): 39 s on 16 vCPUs (AMD EPYC).", "Together these used 25 vCPU-minutes."]}}